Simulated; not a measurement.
{"formula": "NiPtZn2", "space_group": "P4/mmm", "property": "relaxed structure and formation energy", "method": {"name": "r²SCAN", "program": "our DFT code", "known_error": "On alloys and other crystals with few anions or none in our tests, it missed measured formation enthalpies by 0.05 eV per atom and volumes by 1.5% on average. Its competing phases and elements may have used any of our builds. Put on one zero, their energies agreed within 0.13 meV per atom in nine of ten, but about one magnetic run in fifty ended in another state."}, "notes": ["A learned potential took the relaxation's first steps, and DFT finished it. No distortion of lower symmetry was looked for, except any that an order of spins or orbitals brings, so the crystal may be unstable against one.", "The values with spin–orbit coupling rest on a further run, with no atom moved. All the others leave it out. In our tests on six compounds, our DFT code and VASP differed by 0.01 eV per atom on average in the coupling's effect on the formation energy.", "The hull is built from a list of measured and predicted phases of these elements, in the same method. Most of those were relaxed by a learned potential and then loosely by DFT, which in a few left the potential's cell as it was.", "In our tests the cohesive energies of 22 transition metals missed by 0.4 eV per atom on average, and a compound carries its elements' errors in proportion.", "The states at the Fermi level are averaged over about 0.1 eV.", "The formation energy is relative to ferromagnetic fcc Ni, fcc Pt and hcp Zn."], "structure": {"cell": {"a": 3.866, "c": 3.473}, "sites": [["Ni", "1a", 0, 0, 0], ["Pt", "1c", 0.5, 0.5, 0], ["Zn", "2e", 0, 0.5, 0.5]], "relaxed_in": "r²SCAN", "before_relaxation": {"source": "a calculated one from the Alexandria database", "space_group": "P4/mmm", "cell": {"a": 3.905, "c": 3.541}, "sites": [["Ni", "1a", 0, 0, 0], ["Pt", "1c", 0.5, 0.5, 0], ["Zn", "2e", 0, 0.5, 0.5]]}}, "values": {"formation_energy_eV_per_atom": -0.441, "energy_above_hull_meV_per_atom": 12, "cohesive_energy_eV_per_atom": 3.76, "band_gap_eV": 0.0, "states_at_fermi_level_per_eV_per_atom": 0.29, "unenhanced_sommerfeld_coefficient_mJ_per_K2_per_mol_of_atoms": 0.69, "density_g_per_cm3": 12.3, "volume_Å3_per_atom": 12.98, "magnetic_order": "none", "formation_energy_with_spin_orbit_eV_per_atom": -0.427, "band_gap_with_spin_orbit_eV": 0.0, "states_at_fermi_level_with_spin_orbit_per_eV_per_atom": 0.3, "dimensions_of_bonding": 3, "is_polar": false, "nearest_neighbours_Å": {"Ni–Zn": 2.6, "Pt–Zn": 2.6}, "neighbours": {"Ni": "8 Zn at 2.60 Å and 4 Pt at 2.73 Å [cuboctahedron]", "Pt": "8 Zn at 2.60 Å and 4 Ni at 2.73 Å [cuboctahedron]", "Zn": "4 Ni at 2.60 Å, 4 Pt at 2.60 Å and 4 Zn at 2.73 Å [cuboctahedron]"}, "shortest_distances_of_other_pairs_Å": {"Ni–Ni": 3.47, "Pt–Pt": 3.47}, "lowest_mixture_of_other_formulas": [{"formula": "NiZn", "space_group": "P4/mmm", "share_of_atoms": 0.5, "formation_energy_eV_per_atom": -0.254, "structure_is_from": "the Materials Project"}, {"formula": "PtZn", "space_group": "P4/mmm", "share_of_atoms": 0.5, "formation_energy_eV_per_atom": -0.632, "structure_is_from": "the Materials Project"}], "energy_above_that_mixture_meV_per_atom": 2}, "repeats": [{"of": "relaxation and ground state", "report": ["VASP relaxed NiPtZn₂ again in r²SCAN, from our DFT code's structure but with its own starting spins, with VASP's own PAW files and energies of the elements. Our DFT code's values are in brackets.", "It has space group P4/mmm, with a = 3.861 Å (3.866 Å), c = 3.485 Å (3.473 Å).", "Formation energy: −0.437 eV per atom (−0.441).", "Volume: 12.99 Å³ per atom (12.98).", "Gap: 0.00 eV (0.00)."], "run_times": {"this_calculation": ["The learned potential PET-OMat, finite-difference Hessian to precondition DFT's relaxation, 2 runs (4 atoms): 7 to 9 s each on 4 vCPUs (AMD EPYC)."]}}], "notes_on_the_results": {"notes": ["The crystal lies 12 meV per atom above another structure of this formula, one from OQMD in space group I4/mmm. That structure has a formation energy of −0.454 eV per atom and 13.0 Å³ per atom, and is listed with 4 atoms in its primitive cell. On its own mesh of k-points, that structure's gap is zero in r²SCAN.", "No lower state came from starting with parallel or opposed spins.", "Its electrons could fill whole bands, but these overlap the next by at least 1.90 eV."]}, "run_times": {"relaxation_and_ground_state": ["The learned potential PET-OMat, first guess at the structure, which DFT may not use (4 atoms): 14 s on 4 vCPUs (AMD EPYC).", "Our DFT code, r²SCAN single point, 11 runs: from 5 s (4 atoms, 160 k-points, spin-polarised) to 14 s (8 atoms, 384 k-points, spin-polarised, light settings) on 4 vCPUs, summing to 91 s.", "Our DFT code, r²SCAN relaxation (4 atoms, 686 k-points, 5 steps): 12 s on 4 vCPUs (AMD EPYC).", "Our DFT code, r²SCAN relaxation (4 atoms, 4,056 k-points, 5 steps): 9 s on 16 vCPUs (AMD EPYC).", "Our DFT code, r²SCAN single point with band energies (4 atoms, 784 k-points, bands at 356 k-points): 7 s on 4 vCPUs (Intel Xeon).", "Our DFT code, r²SCAN single point with density of states (4 atoms, 2,662 k-points): 14 s on 4 vCPUs (Intel Xeon).", "Our DFT code, r²SCAN+SOC single point with density of states (4 atoms, 2,662 k-points): 12 s on 16 vCPUs (AMD EPYC).", "Together these used 15 vCPU-minutes."]}}